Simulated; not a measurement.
{"formula": "DyCuS2", "space_group": "Pnma", "property": "large polarons", "method": {"name": "r²SCAN, by Fröhlich's model and Feynman's solution of it, from the band masses, the Born charges and the vibrations at Γ", "program": "our DFT code", "known_error": "In our tests on six simple semiconductors and halides, the electrons' coupling lay within 20% of the value that follows from measurements in five (listed by Devreese, arXiv:cond-mat/0004497) and was half of it in CuCl (whose measured phonon we took from memory), and holes, edges of d or f bands and compounds of Pb, Bi or Po weren't tested; none of those tests used our PAW files with 4f in the core."}, "notes": ["With 4f held in the core, the band edges are those of the other electrons, and the real crystal may have a 4f level between them.", "Masses are in electron masses, at the polar phonons' energy from each band edge, and α is the Fröhlich coupling. The model leaves out short-range forces, which can trap a carrier whatever its α.", "Here k is in the reciprocal vectors of the cell that is given.", "The remaining notes are on the crystal's structure and ground state.", "Dy is calculated as trivalent, with its 4f electrons held in the core, so their moment and levels are left out. Its PAW file is pslibrary's, regenerated with an added f projector that was set by agreement with VASP.", "r²SCAN puts Cu's and Ag's filled d levels too high, so such a compound's gap is typically 0.6 to 1.1 eV too narrow, and can close."], "values": {"electron_frohlich_coupling": 1.48, "electron_polaron_binding_meV": 49, "electron_polaron_mass_m_e": 1.1, "hole_frohlich_coupling": 1.41, "hole_polaron_binding_meV": 47, "hole_polaron_mass_m_e": 1.2, "mean_longitudinal_polar_phonon_meV": 33}, "structure": {"cell": {"a": 13.418, "b": 3.94, "c": 6.237}, "sites": [["Dy", "4c", 0.1341, 0.25, 0.0013], ["Cu", "4c", 0.4567, 0.25, 0.1241], ["S", "4c", 0.2973, 0.25, 0.2564], ["S", "4c", 0.4608, 0.25, 0.7466]], "relaxed_in": "r²SCAN", "starting_structure": "a calculated one from the Materials Project"}, "ground_state": {"method": "r²SCAN", "program": "our DFT code", "energy_above_hull_meV_per_atom": 0, "magnetic_order_without_4f_moments": "none"}, "notes_on_the_results": {"notes": ["ε∞ is 7.21 and ε₀ is 14.8, and 1/ε∞ − 1/ε₀, as a mean over directions, is 0.0710. The longitudinal polar modes that screen most lie between 29 and 44 meV.", "Electrons, at a point near k = (0, 0, 0.3): the conductivity mass is 0.79, and α uses ⟨√m⟩² = 1.0. Summed over the polar modes, α is 1.48, and with a mean phonon of 33 meV the length √(ħ/2mω) is 10.8 Å. The polaron is bound by 49.2 meV, and its mass is 1.1. With the band's anisotropy, the coupling adds to the polaron's mass, to first order, as α = 1.98 would in a round band. By direction and band, the masses run from about 0.33 to 2.9 or more, so one mass stands for them only roughly. At 0.31 Å⁻¹ from this edge the band is still within 0.04 eV of it, where even the heaviest fitted mass would put it 0.13 eV away. So the band is flatter along that way than the model takes it to be, or has another valley there, and these carriers' values are rough.", "Holes, at Γ: the conductivity mass is 0.91, and α uses ⟨√m⟩² = 0.92. Summed over the polar modes, α is 1.41, and with a mean phonon of 33 meV the length √(ħ/2mω) is 11.3 Å. The polaron is bound by 46.9 meV, and its mass is 1.2. With the band's anisotropy, the coupling adds to the polaron's mass, to first order, as α = 1.63 would in a round band. By direction and band, the masses run from about 0.38 to 1.6 or more, so one mass stands for them only roughly.", "Each band within 0.12 eV of an edge is calculated out to 0.4 Å⁻¹ from it, and interpolated smoothly between the calculated directions. The conductivity mass is from the carriers' mean squared speed in those bands, by Boltzmann's weights. Their kT is set to two fifths of the phonons' energy, so that a parabolic band's current would be carried at that energy.", "For the coupling and the range of masses, a band is taken as a parabola in each direction, which understates α and the polaron's mass where it flattens further out. Where it doesn't reach the phonons' energy, the parabola is fitted where it comes nearest to that, and is rough. In the coupling, a split-off band counts by its Boltzmann factor at 300 K, or is left out if it's over 0.04 eV away and flat in some direction. A polaron's mass is the conductivity mass times the factor that Feynman's whole solution gives for the ellipsoid that best fits its band.", "The remaining notes are on the crystal's structure and ground state.", "The crystal's relaxation began in space group P2_12_12_1 with 16 atoms in the primitive cell, and ended within 0.03 Å of the higher symmetry of space group Pnma."]}, "run_times": {"this_property": ["Our DFT code, r²SCAN DFPT Γ-point phonons, permittivity and Born charges with their ground state (16 atoms, 48 k-points, 384-point k-mesh for the field's response in a reduced basis): 9.9 min on 16 vCPUs (Intel Xeon).", "Our DFT code, r²SCAN single point with band energies, 2 runs (16 atoms, 30 k-points): 11 s (bands at 56 k-points) and 25 s (bands at 98 k-points) on 16 vCPUs (Intel Xeon).", "Our DFT code, r²SCAN single point with band energies, 3 runs (16 atoms, 30 k-points): from 17 s (bands at 4 k-points) to 22 s (bands at 11 k-points) on 4 vCPUs (Intel Xeon), summing to 61 s.", "Our DFT code, r²SCAN single point with band energies, 28 runs (16 atoms, 30 k-points): from 3 s to 23 s (both of those: bands at 10 k-points) on 16 vCPUs (Intel Xeon), summing to 4.2 min.", "Together these used 4.0 vCPU-hours."]}}